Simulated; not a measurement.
{"step": "Al(CH3)2ClI* → Al(CH3)ClI* + CH3*", "face": "θ-CuAl₂(101)", "about": "Part of a network of reactions for the thermal atomic layer deposition of CuAl2 on itself. The slab was cut from the crystal at rev-vdW-DF2's lattice (a = 6.044, c = 4.870 Å), and is 6.3 Å thick, with its lowest 42% of atoms held and Al and Cu outermost. In rev-vdW-DF2 its surface energy is 20% above that of the lowest face that was tried, (001), at chemical potentials midway between those of the film's equilibria with its two neighbouring solids. In rev-vdW-DF2's tests of this slab with Cl, CO and an adatom, a finer k-mesh than the energies' moved an energy of adsorption by up to 0.03 eV (2.5%), a wider cell (where the site was the same) by 0.01 eV (1.1%), and more held layers by 0.11 eV (10.4%), where the percentages are of those energies' mean size. By rev-vdW-DF2's static energies this ending would take up more Al even at the film's Al-poor limit, so a lone fragment here binds to a face that would probably be partly covered. The film is taken to be this form of the crystal, though it may grow in another, or be amorphous.", "method": "Plane-wave PAW DFT in our DFT code. rev-vdW-DF2 made the structures and vibrations, from starts that learned potentials proposed, and r²SCAN+rVV10, optB88-vdW and RPBE are single points on those structures. optB88-vdW is close kin to rev-vdW-DF2, so their agreement shows little, and RPBE has no dispersion, so it binds large fragments too weakly. A star marks what is adsorbed. Each fragment is alone in its cell on a clean face, where a film that grows is crowded and rough. Energies are electronic, with no zero-point energy unless they say so. The slab is Al48Cu24, with its lowest 30 atoms held, in a cell of 1.41 nm² by 25 Å, with a dipole correction. Its k-mesh is 2×2 shifted for structures and 3×3 shifted for energies, which are extrapolated from a Gaussian smearing of 0.2 eV. Each energy had a search for lower electronic states. rev-vdW-DF2's also tested for a magnet, and the other methods have spin only where it found one. Wavenumbers are with the slab held still, so by the reduced mass the stretch of a bond to one of its atoms is too low, by up to about half where that atom is much the lighter. Reactants and products are each at their lowest found, and apart, from runs that aren't among those timed here. Atoms count as bonded within 1.22 times the sum of their covalent radii plus 0.1 Å, and hollows of different stacking aren't told apart.", "search": "The learned potential PET-MAD began 36 scans and 80 guesses with the bonds half made, and refined the lowest, which it also tried at 24 other places. Another learned potential climbed from 32 copies of the lowest tops. DFT tried 3 of the lowest paths, and a lower one may exist. Moves between sites and conformers are taken to be faster than the step. One calculator jumped between all these structures, which is the likely cause of any warning on its trajectory's energy.", "known_errors": ["Against 15 barriers of small molecules on Ru, Rh, Ir and NiAl, derived from measurements (three are those of functionals that match molecular beams, one of them RPBE), the mean absolute error was 0.41 eV (46% of the mean size) in rev-vdW-DF2, 0.50 (55%) in r²SCAN+rVV10, 0.35 (39%) in optB88-vdW and 0.16 (18%) in RPBE. On average rev-vdW-DF2 put the 7 from the gas 0.56 eV (77%) too low, the 5 splittings on the surface 0.29 eV (31%) too low and the 3 recombinations 0.28 eV (22%) too high. In rev-vdW-DF2, 29 differences between them of over 0.2 eV (0.87 on average) were 58% off, and 86% had the right sign. So rev-vdW-DF2 missed our pass mark (0.2 eV and 25%, with differences under 50% off and 85% right in sign). RPBE met it. Trends between faces are barely tested. No measured case had a halogen, a precursor or a large ligand, or was on Mo or a silicide.", "In all 26 whole reactions that were checked against tabulated enthalpies (of metal halides, carbonyls and RuO₄), all four methods put the way from the gaseous precursor to the film too far uphill, by a mean 1.6 to 1.9 eV a molecule (47% to 57% of the mean size). Their spread doesn't show this error, and how it's shared among the steps is unknown.", "A random 162 steps were searched again on PET-MAD alone, about three times as hard and from another seed. In rev-vdW-DF2 its top was over 0.1 eV lower (about 14% of a typical barrier) in 24, and that much higher in 11. Only 10 of the lower ones were converged saddles that lead to the products, and those were at most 0.5 eV lower.", "As a test of the program alone, VASP made r²SCAN+rVV10 single points on the same structures for 1099 steps of smaller fragments without spin. Its barriers differed from our DFT code's by a mean 0.004 eV (0.6% of their mean size), and by at most 0.03."], "outcome": "The top is a saddle that was converged on DFT's forces, with a negative curvature along its mode. DFT relaxations from its two sides gave the structures before and after it. Those could stop at 0.05 eV/Å, so either may be a shelf and no true minimum.", "top_above_the_reactants_eV": {"rev-vdW-DF2": 0.77, "r²SCAN+rVV10": 0.82, "optB88-vdW": 0.73, "RPBE": 0.69, "range": "0.13 eV, 17% of their mean size (0.09 eV without RPBE)"}, "reaction_energy_eV": {"rev-vdW-DF2": -0.36, "r²SCAN+rVV10": -0.52, "optB88-vdW": -0.31, "RPBE": -0.25, "range": "0.27 eV, 75% of their mean size (0.21 eV without RPBE)", "signs": "agree"}, "rates": {"about": "By transition-state theory, at kT/h over the highest in free energy of the top and the two sides, with no tunnelling, diffusion or count of equivalent paths. Where two fragments meet, a constant is per site, and is to be multiplied by both coverages. The adsorbate's atoms vibrate harmonically on a rigid slab, with imaginary modes and those under 50 cm⁻¹ raised to that, which understates the entropy of what is loosely bound.", "°C": [200, 300, 400], "forward": {"rev-vdW-DF2_zero_point_change_to_the_top_eV": -0.01, "rev-vdW-DF2_prefactor_over_the_top_at_300_°C_per_s": "6.2e+12", "log10_rate_constant_per_s": {"rev-vdW-DF2": [4.8, 6.2, 7.2], "r²SCAN+rVV10": [4.2, 5.7, 6.8], "optB88-vdW": [5.2, 6.5, 7.4], "RPBE": [5.6, 6.9, 7.8], "range": [1.4, 1.2, 1.0], "range_without_RPBE": [1.0, 0.8, 0.6]}}, "backward": {"rev-vdW-DF2_zero_point_change_to_the_top_eV": 0.01, "rev-vdW-DF2_prefactor_over_the_top_at_300_°C_per_s": "6.3e+12", "log10_rate_constant_per_s": {"rev-vdW-DF2": [0.7, 2.8, 4.3], "r²SCAN+rVV10": [-1.6, 0.9, 2.7], "optB88-vdW": [1.7, 3.6, 5.0], "RPBE": [2.8, 4.5, 5.8], "range": [4.4, 3.6, 3.1], "range_without_RPBE": [3.3, 2.7, 2.3]}}}, "in_rev-vdW-DF2": {"apart": {"Al(CH3)2ClI*": "Cl to 1 Al; I to 1 Al and 1 Cu", "Al(CH3)ClI*": "Al to 1 Al and 1 Cu; Cl to 1 Al; I to 1 Al", "CH3*": "C to 1 Al"}, "along_the_path": {"before": {"eV_against_the_top_on_the_structures_mesh": -0.07, "parting_Al1–C2_Å": 2.52, "bonded": "C to 1 Al"}, "top": {"eV_against_the_top_on_the_structures_mesh": 0.0, "parting_Al1–C2_Å": 3.63, "bonded": "C to 1 Al"}, "after": {"eV_against_the_top_on_the_structures_mesh": -1.03, "parting_Al1–C2_Å": 3.95, "bonded": "Al to 1 Al and 1 Cu; C to 1 Al; Cl to 1 Al; I to 1 Al"}}, "at_the_top": {"bonds_to_the_slab_Å": {"C2–Al(s)": [2.0]}, "own_bonds_Å": {"Al1–C6": 1.94, "Al1–Cl10": 2.11, "Al1–I11": 2.51}, "bader_charge_e": -0.73, "bader_charges_e": {"Al1": 2.2, "C2": -0.69, "C6": -0.74, "Cl10": -0.83, "I11": -0.72}, "work_function_eV": {"clean": 4.6, "with_it": 4.15}, "largest_move_of_a_slab_atom_Å": 0.14, "wavenumbers_cm-1": "21i 10 15 27 37 38 70 91 99 103 123 133 152 282 458 481 587 619 651 669 694 1135 1186 1381 1393 1397 1398 2902 2943 2986 2991 3019 3039", "structure_Å": "Al1 0.00 0.00 3.74; C2 2.05 -2.35 1.88; H3 2.66 -3.24 2.09; H4 2.62 -1.46 2.21; H5 1.12 -2.43 2.47; C6 0.90 -0.99 5.14; H7 0.66 -0.54 6.12; H8 0.59 -2.04 5.16; H9 1.99 -0.94 5.02; Cl10 -1.88 -0.61 2.98; I11 0.90 2.20 2.94; Al(s) 1.52 -2.07 -0.03"}}, "run_times": ["a search for a fragment's poses with the learned potential PET-MAD (83 atoms): 718 s on 16 vCPUs (AMD EPYC).", "a search for a step's saddles with the learned potential PET-MAD (83 atoms): 4,104 s on 16 vCPUs (AMD EPYC).", "rev-vdW-DF2 search for a saddle and its ends in our DFT code, with the learned potential PET-MAD choosing the steps, 2 runs (83 atoms): 139 to 3,469 s each on 16 vCPUs (AMD EPYC, Intel Xeon).", "rev-vdW-DF2 relaxation of a slab in our DFT code (72 atoms): 53 s on 16 vCPUs (Intel Xeon).", "rev-vdW-DF2 single point on a slab in our DFT code, with a search for lower electronic states, 3 runs (72 to 83 atoms): 18 to 295 s each on 16 vCPUs (AMD EPYC, Intel Xeon).", "r²SCAN+rVV10 single point on a slab in our DFT code, with a search for lower electronic states, 2 runs (72 to 83 atoms): 141 to 322 s each on 16 vCPUs (AMD EPYC, Intel Xeon).", "optB88-vdW single point on a slab in our DFT code, with a search for lower electronic states, 2 runs (72 to 83 atoms): 32 to 52 s each on 16 vCPUs (AMD EPYC, Intel Xeon).", "RPBE single point on a slab in our DFT code, with a search for lower electronic states, 2 runs (72 to 83 atoms): 27 to 31 s each on 16 vCPUs (AMD EPYC).", "searches for saddles and their ends with a learned potential, and not DFT (83 atoms): 16 s on one shared H100.", "rev-vdW-DF2 force constants of an adsorbate by finite differences in our DFT code, 2 runs (83 atoms): 458 to 1,019 s each on 16 vCPUs (AMD EPYC, Intel Xeon)."]}